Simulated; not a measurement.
{"formula": "PdGa", "space_group": "P2_13", "property": "sound speeds, the Debye temperature, and rough estimates of the thermal conductivity", "method": {"name": "Christoffel's equation for sound, starting from the crystal as relaxed in vdW-DF-cx", "program": "VASP 6.6.1", "run_in": "vdW-DF-cx", "by_quantity": ["Debye temperature, longitudinal speed of sound, transverse speed of sound: vdW-DF-cx, from the elastic constants"], "in_general": "The elastic constants, from strained cells in the ground state's own method, give the speeds and the Debye temperature. Cahill's model gives the conductivity of a glass, and Slack's formula a rough one for the crystal, with no scattering calculated and the anharmonicity guessed from Poisson's ratio. In our test on 51 measured crystals, with r²SCAN's elastic constants, Slack's was typically off by a factor of 2.6, either way. The ground state's own program gives the stresses. Our own scripts fit the elastic constants to them, and apply the published formulas."}, "values": {"longitudinal_sound_speed_of_a_polycrystal_in_km/s": 4.77, "shear_sound_speed_of_a_polycrystal_in_km/s": 2.4, "Debye_mean_of_the_sound_speeds_in_km/s": 2.69, "highest_sound_speed_in_any_direction_in_km/s": 4.83, "lowest_sound_speed_in_any_direction_in_km/s": 2.34, "acoustic_impedance_of_a_polycrystal_in_MRayl": 47.6, "Debye_temperature_from_the_elastic_constants_in_K": 327, "least_lattice_thermal_conductivity_at_300_K_by_Cahill's_model_in_W/(m_K)": 0.81, "lattice_thermal_conductivity_at_300_K_by_Slack's_formula_in_W/(m_K)": null}, "structure": {"cell": {"a": 4.895}, "sites": [["Pd", "4a", 0.3574, 0.3574, 0.3574], ["Ga", "4a", 0.6568, 0.6568, 0.6568]], "relaxed_in": "vdW-DF-cx", "starting_structure": "a measured one from the Crystallography Open Database"}, "notes_on_the_results": {"notes": ["Sound, from the elastic constants by VASP's vdW-DF-cx: in a polycrystal 4.77 km/s lengthwise and 2.40 in shear, from a bulk modulus of 151 GPa, a shear modulus of 57.4 GPa and a density of 9.97 g/cm³. Its acoustic impedance is 47.6 MRayl.", "The three waves' speeds in km/s are 4.83, 2.34 and 2.34 along a. Over all directions they range from 2.34 to 4.83.", "Debye temperature: 327 K, from a mean speed of 2.69 km/s, which is over the single crystal's directions and weights the slowest waves most.", "Cahill's model gives 0.81 W/(m K) at 300 K for the conductivity that its lattice would have as a glass, which is roughly the least that it could have.", "In vdW-DF-cx it is a metal, whose electrons carry and scatter heat, so Slack's estimate is left out."]}, "run_times": {"this_calculation": ["The learned potential PET-OMat, finite-difference Hessian to precondition DFT's relaxation, 2 runs (8 atoms): 11 to 12 s each on 4 vCPUs (AMD EPYC).", "VASP, vdW-DF-cx relaxation in a fixed cell for the elastic constants, 2 runs (8 atoms, 14×14×14 k-mesh, 3 steps): 51 to 62 min each on 16 vCPUs (AMD EPYC).", "Together these used 30 vCPU-hours."]}}